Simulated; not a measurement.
{"property": "adsorption energy", "adsorbate": "EtCOOH", "adsorbate_name": "propionic acid", "adsorbate_formula": "C3H6O2", "surface": "bare Ru(0001)", "series": ["Adsorption of the carboxylic acids, RCOOH, on bare Ru(0001), changing the group R", "Adsorption of ethyl compounds, EtX, on bare Ru(0001), changing the head group X", "Adsorption of EtCOOH on the close-packed faces of bare metals, changing the metal", "Adsorption of EtCOOH on the metals, nitrides and oxides that meet in selective deposition, changing the surface", "Adsorption of EtCOOH on Ru(0001), changing how the surface is ended"], "definition": "The energy of the slab with one adsorbate, less those of the relaxed clean slab and the free adsorbate, so that a negative one means binding. It has no zero-point, thermal or spin–orbit term.", "method": "Plane-wave PAW DFT, with a dipole correction and Gaussian smearing of 0.2 eV, extrapolated to none. r²SCAN+rVV10 relaxed the slabs at a cutoff of 570 eV with a shifted 2×2 mesh, and their energies are single points with a shifted 3×3 mesh. rev-vdW-DF2 and vdW-DF2 each relaxed the lowest structure and its references again, with no search of its own (so a looser form may be lower in it) and with the slab scaled to its own lattice, at 510 eV (570 for vdW-DF2). The free adsorbate is in a box, at Γ with 0.01 eV of smearing, relaxed from a conformer that the learned potential OrbMol chose. The DFT code's cutoffs are the middle of a smooth edge, and its single points have its search for lower electronic states. The slab's runs have no spin.", "slab": "The slab was cut from the bulk crystal, with 4 atomic layers. The lowest 2 are held at the bulk's places. Its cell has 64 Ru, and one adsorbate on one side, which is 0.99 per nm².", "search": "The learned potential PET-MAD with D3 and another learned potential proposed poses from 240 starts and 48 further moves. DFT took a few steps in 10 trials, and went on to relax 4. The search was for the whole molecule, and didn't look for its reactions, whose products may lie much lower. Starts were put in contact, so a barrier may lie between the gas and a structure here.", "known_errors": "Against 16 measured energies of NH₃ and small organic molecules on Cu, Ag, Au and Pt, r²SCAN+rVV10 failed our check. It missed them by 0.22 eV on average (31% of their mean), always binding too strongly, and changes between like cases by 0.22 eV (42%). The other methods' errors in the energies were 11% in rev-vdW-DF2, 34% in vdW-DF2 and 55% in RPBE (4 cases). Against the RPA on its own structures, on Cu, Ru, Mo and TiN, r²SCAN+rVV10 bound molecules more strongly by 0.42 eV on average (44%, in 38 cases), and atoms and radicals by 0.45 eV (12%, in 17). rev-vdW-DF2 did so by 21% and 13%. In 70 random cases, two searches that were at least as thorough as this one differed by over 0.05 eV in five (by up to 1.2 eV, or about 50%), and in a sixth only one of them found a minimum with the molecule whole. So a lower structure is missed in a few per cent or more. In 25 cases, 1.3 to 2 times the area moved the energy by 0.02 eV on average (1%), and 0.19 at most. On ten metallic faces two more held layers moved CO's and O's energies by 0.06 eV on average (2%), and by 0.13 at most.", "adsorption_energy_eV": {"r²SCAN+rVV10": -1.17, "rev-vdW-DF2": -0.99, "vdW-DF2": -0.72}, "agreement": "The 3 functionals agree on the sign. They span 0.45 eV, or 38% of r²SCAN+rVV10's value.", "log10_of_the_desorption_rate_per_s": {"about": "Only an estimate, which takes the binding energy for the barrier. Its prefactor of 1e16 per second is assumed, and could be off by two or three powers of ten. Each 0.1 eV of error in the energy is about another, and r²SCAN+rVV10 mostly binds too strongly, so the true rate is probably higher, and may lie outside the range. A reaction may come first.", "150 °C": {"r²SCAN+rVV10": 2, "range_over_the_functionals": [2, 7]}, "300 °C": {"r²SCAN+rVV10": 6, "range_over_the_functionals": [6, 10]}}, "in_r²SCAN+rVV10": {"geometry": {"about": "A bond here is a distance within 0.4 Å of the sum of two covalent radii, or 0.3 Å with H.", "binding": "1 of its O is bonded to 1 Ru of the surface.", "bonds_to_the_surface": {"adsorbate O (which had bonds to 1 C) to surface Ru": {"ang": [2.14], "bond_index_ICOBI": [0.27]}}, "height_of_its_lowest_O_over_the_outermost_Ru_ang": 2.15, "its_most_changed_bonds_free_and_adsorbed_ang": {"C–O": [[1.356, 1.309], [1.204, 1.236]], "O–H": [[0.968, 1.003]]}, "largest_move_in_the_slab_but_for_H_ang": {"Ru": 0.05}, "shortest_distance_to_its_periodic_images_ang": 7.13}, "parts_of_the_energy_eV": {"straining_the_slab": 0.05, "straining_the_adsorbate": 0.13, "joining_the_two_in_those_shapes": -1.35}, "rVV10's_term_within_the_whole_eV": -0.36, "bader_charges_e": {"net_on_the_adsorbate's_atoms": -0.04, "at_its_closest_bonds_before_and_after": {"adsorbate O (which had bonds to 1 C)": [-1.23, -1.23], "surface Ru": [-0.06, 0.15]}}, "dipole_of_the_free_adsorbate_debye": 1.65, "work_function_clean_and_covered_eV": [5.15, 4.13], "d_band_centre_of_the_clean_site_from_the_fermi_level_eV": {"Ru": -1.59}, "other_relaxed_structures": [{"binding": "1 of its O is bonded to 1 Ru of the surface.", "closest_bonds": ["adsorbate O (which had bonds to 1 C) to surface Ru, 2.14 Å"], "energy_from_the_same_zero_eV": -1.14}, {"binding": "1 of its C is bonded to 1 Ru of the surface; 1 of its O is bonded to 2 Ru of the surface; 1 of its O is bonded to 1 Ru of the surface.", "closest_bonds": ["adsorbate C (which had bonds to 1 C and 2 O) to surface Ru, 2.10 Å", "adsorbate O (which had bonds to 1 C) to surface Ru, 2.09 Å"], "energy_from_the_same_zero_eV": -1.08}], "structure": {"about": "In Å, from the slab's nearest atom, with z along the outward normal.", "cell_ang": [[10.788, 0.0, 0.0], [-5.394, 9.343, 0.0], [0.0, 0.0, 27.0]], "adsorbate": ["C 1.56 -0.78 4.49", "C 0.23 -0.06 4.48", "C -0.29 0.20 3.10", "O 0.34 -0.18 2.10", "O -1.43 0.84 3.04", "H 1.89 -0.95 5.52", "H 1.48 -1.75 3.99", "H 2.33 -0.21 3.97", "H -0.55 -0.61 5.00", "H 0.28 0.91 4.98", "H -1.69 0.98 2.08"], "nearest_atoms_of_the_slab": ["Ru 0.00 0.00 0.00", "Ru -2.73 0.00 -0.05", "Ru -1.36 2.36 -0.05", "Ru 2.72 0.01 -0.06", "Ru 1.35 -2.36 -0.06", "Ru -4.04 2.33 -0.05", "Ru 1.36 2.36 -0.05", "Ru -1.36 -2.36 -0.05", "Ru -1.35 0.78 -2.09", "Ru -5.39 0.00 -0.05"]}}, "as_the_other_functionals_relaxed_it": {"rev-vdW-DF2": {"lattice_longer_by_percent": 0.5, "bond_from_its_O_to_Ru_ang": 2.14}, "vdW-DF2": {"lattice_longer_by_percent": 3.6, "bond_from_its_O_to_Ru_ang": 2.25}}, "orbital_levels_from_the_vacuum_eV": {"about": "An empty level within 1.2 eV of the vacuum is left out.", "r²SCAN+rVV10": {"free_adsorbate": {"highest_filled": -6.78}}}, "runs_below": "They are those on the slab with its adsorbate, and any that ran out of memory. The references' had like inputs, and are left out with their warnings. The first steps were stopped after six on purpose, which the DFT code can call a failure.", "run_times": ["relaxations with a learned potential, and not DFT (75 atoms): 27 s on one shared H100.", "search for poses with the learned potential PET-MAD-S 1.6.0 and D3 (75 atoms): 683 s on 16 vCPUs (Intel Xeon).", "r²SCAN+rVV10 first steps from several poses in the DFT code, 3 runs (75 atoms): 445 to 1,120 s each on 8 vCPUs (AMD EPYC).", "r²SCAN+rVV10 relaxation, 4 runs (75 atoms): 87 to 681 s each on 8 vCPUs (AMD EPYC).", "r²SCAN+rVV10 single point, 4 runs (75 atoms): 431 to 865 s each on 8 vCPUs (AMD EPYC).", "rev-vdW-DF2 relaxation (75 atoms): 675 s on 8 vCPUs (AMD EPYC).", "rev-vdW-DF2 single point (75 atoms): 112 s on 8 vCPUs (AMD EPYC).", "vdW-DF2 relaxation (75 atoms): 388 s on 8 vCPUs (AMD EPYC).", "vdW-DF2 single point (75 atoms): 124 s on 8 vCPUs (AMD EPYC)."]}